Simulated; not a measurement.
{"formula": "Na6HfO5", "space_group": "I4mm", "property": "relaxed structure and formation energy", "method": {"name": "r²SCAN", "program": "dft", "known_error": "On oxides and halides in our tests, it missed measured formation enthalpies by 0.07 eV per atom and volumes by 1% on average. Its competing phases and elements may have used any of our builds. Put on one zero, their energies agreed within 0.13 meV per atom in nine of ten, but about one magnetic run in fifty ended in another state."}, "notes": ["A learned potential took the relaxation's first steps, and DFT finished it. No distortion of lower symmetry was looked for, except any that an order of spins or orbitals brings, so the crystal may be unstable against one.", "The values with spin–orbit coupling rest on a further run, with no atom moved. All the others leave it out.", "The hull is built from a list of measured and predicted phases of these elements, in the same method. Most of those were relaxed by a learned potential and then loosely by DFT, which in a few left the potential's cell as it was.", "In our tests the cohesive energies of 22 transition metals missed by 0.4 eV per atom on average, and a compound carries its elements' errors in proportion.", "A label such as Na1 counts that element's sites, in the structure's order.", "The formation energy is relative to bcc Na, hcp Hf and O₂ molecules.", "Our list of phases has no other structure of this formula, so none was compared.", "The gap in r²SCAN is typically 20 to 30% too narrow, by our tests."], "values": {"formation_energy_eV_per_atom": -2.087, "energy_above_hull_meV_per_atom": 15, "cohesive_energy_eV_per_atom": 4.34, "band_gap_eV": 3.13, "gap_is_direct": true, "least_direct_gap_eV": 3.13, "density_g_per_cm3": 4.18, "volume_Å3_per_atom": 13.13, "magnetic_order": "none", "formation_energy_with_spin_orbit_eV_per_atom": -2.087, "band_gap_with_spin_orbit_eV": 3.13, "least_direct_gap_with_spin_orbit_eV": 3.13, "dimensions_of_bonding": 3, "is_polar": true, "nearest_neighbours_Å": {"Hf–O": 1.97, "Na–O": 2.23}, "neighbours": {"Na1": "4 O (2 at 2.23 and 2 at 2.29 Å) [NaO₄ tetrahedron, angles 104 to 111°]", "Na2": "5 O (1 at 2.38 and 4 at 2.46 Å) [distorted NaO₅ square pyramid]", "Hf": "5 O (1 at 1.97 and 4 at 2.08 Å) [HfO₅ square pyramid]", "O1": "1 Hf at 1.97 Å and 4 Na at 2.38 Å", "O2": "1 Hf at 2.08 Å and 6 Na (1 at 2.23, 1 at 2.29 and 4 at 2.46 Å)"}, "shortest_distances_of_other_pairs_Å": {"Na–Na": 2.71, "Na–Hf": 3.24}, "lowest_mixture_of_other_formulas": [{"formula": "Na2O", "space_group": "Fm-3m", "share_of_atoms": 0.5, "formation_energy_eV_per_atom": -1.356, "structure_is_from": "the Materials Project"}, {"formula": "Na2HfO3", "space_group": "C2/c", "share_of_atoms": 0.5, "formation_energy_eV_per_atom": -2.848, "structure_is_by_analogy": true}], "energy_above_that_mixture_meV_per_atom": 15}, "structure": {"cell": {"a": 7.625, "c": 5.421}, "sites": [["Na", "4b", 0, 0.5, 0], ["Na", "8c", 0.1989, 0.1989, 0.1044], ["Hf", "2a", 0, 0, 0.6576], ["O", "2a", 0, 0, 0.2946], ["O", "8d", 0.2633, 0, 0.7598]], "relaxed_in": "r²SCAN", "before_relaxation": {"source": "a calculated one, made by putting other elements into a structure from the Materials Project or the Crystallography Open Database and relaxing it with the learned potential PET-OMat", "space_group": "I4mm", "cell": {"a": 7.7, "c": 5.524}, "sites": [["Na", "4b", 0, 0.5, 0], ["Na", "8c", 0.1986, 0.1986, 0.1087], ["Hf", "2a", 0, 0, 0.661], ["O", "2a", 0, 0, 0.3039], ["O", "8d", 0.2622, 0, 0.7619]]}}, "notes_on_the_results": {"notes": ["Through its 4 O, Na1 shares edges with 6 Na, and corners with 8 Na (Na–O–Na 96 to 129°) and 4 Hf. Through its 5 O, Na2 shares edges with 6 Na and 2 Hf, and corners with 11 Na (Na–O–Na 96 to 149°) and 1 Hf. Through its 5 O, Hf shares edges with 8 Na, and corners with 12 Na.", "No moments survive from a start with parallel spins.", "The band gap is direct, at Γ."]}, "run_times": {"relaxation_and_ground_state": ["r²SCAN single point, 3 runs (12 atoms): from 10 s (45 k-points) to 23 s (256 k-points) on 4 vCPUs (Intel Xeon), summing to 50 s.", "r²SCAN relaxation (12 atoms, 81 k-points, 6 steps): 26 s on 4 vCPUs (Intel Xeon).", "r²SCAN single point with band energies, 2 runs (12 atoms, 81 k-points): 13 s (bands at 3 k-points) and 19 s (bands at 52 k-points) on 4 vCPUs (Intel Xeon).", "r²SCAN+SOC single point with band energies (12 atoms, 45 k-points, bands at 8 k-points): 30 s on 4 vCPUs (Intel Xeon).", "Together these used 9.2 vCPU-minutes."]}}